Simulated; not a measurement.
{"formula": "Na5GaGe2", "space_group": "P2_1/m", "property": "elastic stiffness", "method": {"name": "r²SCAN, from the stresses under strains of about 1% with the atoms relaxed, at 0 K", "program": "dft", "known_error": "In our tests of r²SCAN on semiconductors and insulators without moments, the bulk modulus was typically 6% from the measured one (167 crystals), and the shear modulus 4%, mostly too high (57)."}, "notes": ["The constants are the independent ones, in Voigt's notation, with x along a and y in the plane of a and b.", "The first three moduli are a polycrystal's, as Hill's means of Reuss's and Voigt's bounds, and they give the sound speeds and the Debye temperature. The hydrostatic bulk modulus is a single crystal's, in the limit of zero pressure. The minimum conductivity is Cahill's estimate of what vibrations alone would carry in the same solid fully disordered, at high temperature, and isn't the crystal's.", "An elastically stable crystal can still have unstable vibrations."], "caution": "The crystal's structure or ground state is in some doubt; see the notes after the results.", "structure": {"cell": {"a": 5.586, "b": 9.226, "c": 8.24, "beta": 98.03}, "sites": [["Na", "2e", 0.0665, 0.25, 0.4828], ["Na", "4f", 0.1808, 0.573, 0.8853], ["Na", "4f", 0.4052, 0.5768, 0.3108], ["Ga", "2e", 0.3101, 0.25, 0.0947], ["Ge", "2e", 0.07, 0.25, 0.8396], ["Ge", "2e", 0.5398, 0.25, 0.3548]], "relaxed_in": "r²SCAN", "starting_structure": "a calculated one from the Materials Project"}, "values": {"bulk_modulus_GPa": 21.7, "shear_modulus_GPa": 12.4, "young_modulus_GPa": 31.3, "poisson_ratio": 0.26, "elastically_stable": true, "elastic_constants_GPa": {"C11": 37.5, "C12": 6.5, "C13": 18.4, "C22": 50.0, "C23": 3.6, "C33": 53.3, "C44": 6.3, "C55": 16.5, "C66": 9.7, "C15": 2.1, "C25": -2.6, "C35": 8.7, "C46": -1.0}, "density_g_per_cm3": 2.61, "hydrostatic_bulk_modulus_GPa": 21.3, "bulk_modulus_bounds_GPa": [21.3, 22.0], "shear_modulus_bounds_GPa": [10.9, 14.0], "universal_anisotropy_index": 1.4, "bulk_over_shear_modulus": 1.74, "young_moduli_along_x_y_z_GPa": [30.6, 48.3, 40.6], "linear_compressibilities_along_x_y_z_per_TPa": [18.1, 16.4, 12.4], "longitudinal_sound_speed_km_per_s": 3.83, "transverse_sound_speed_km_per_s": 2.19, "mean_sound_speed_km_per_s": 2.43, "debye_temperature_K": 243, "minimum_lattice_thermal_conductivity_W_per_m_K": 0.52}, "ground_state": {"method": "r²SCAN", "program": "dft", "energy_above_hull_meV_per_atom": 0, "magnetic_order": "none"}, "notes_on_the_results": {"notes": ["The remaining notes are on the crystal's structure and ground state.", "In r²SCAN, a gap as narrow as this crystal's is often half the real one, or less."]}, "run_times": {"this_property": ["r²SCAN relaxation in a fixed cell for the elastic constants, 9 runs (16 atoms, 672 k-points): from 2.1 min (5 steps) to 8.6 min (6 steps) on 16 vCPUs (AMD EPYC), summing to 46 min.", "r²SCAN single point for the elastic constants (16 atoms, 672 k-points): 53 s on 16 vCPUs (AMD EPYC).", "Together these used 12 vCPU-hours."]}}